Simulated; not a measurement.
{"formula": "La3SbO7", "space_group": "P-1", "property": "Mössbauer parameters", "of": {"nucleus": "121Sb"}, "method": {"name": "r²SCAN", "program": "dft", "known_error": "In our tests its isomer shifts missed 16 measured ones by 0.5 mm/s on average, and its quadrupole couplings missed 83 measured ones of various elements, three of them Sb's, by 10% in the median."}, "notes": ["The parameters are for atoms at rest. Velocities are for the γ ray of 37.13 keV. The coupling is eQVzz, for the ground level's tabulated quadrupole moment Q of −543 mb (Stone, IAEA, INDC(NDS)-0833, 2021). A site's number counts its element's sites in the structure's order.", "The isomer shift is against InSb, from the density at the nucleus by a straight line that is fitted to the measured shifts of 16 sites. In our tests that line put InSb itself at +0.47 mm/s, and not at zero. How well it ranks similar crystals hasn't been tested.", "Spin–orbit coupling is left out, which can move the gradients at and beside Sb. In our tests it moved some heavy elements' by next to nothing, and Bi's in Bi₂Se₃ by over half.", "Where the asymmetry is near 1, the signs and Vzz's axis say little.", "The remaining notes are on the crystal's structure and ground state.", "The gap in r²SCAN is typically 20 to 30% too narrow, by our tests."], "caution": "Some of these results are doubtful; see the notes after them.", "values": {"sites": {"Sb1": {"isomer_shift_mm_per_s": 7.7, "quadrupole_coupling_mm_per_s": -5.88, "Vzz_1e21_V_per_m2": 13.4, "asymmetry": 0.35, "Vzz_axis": "along c"}, "Sb2": {"isomer_shift_mm_per_s": 7.71, "quadrupole_coupling_mm_per_s": 4.65, "Vzz_1e21_V_per_m2": 10.6, "asymmetry": 1.0}}, "mean_isomer_shift_mm_per_s": 7.71}, "structure": {"cell": {"a": 6.716, "b": 6.735, "c": 7.866, "alpha": 73.1, "beta": 89.93, "gamma": 82.54}, "sites": [["La", "2i", 0.2527, 0.484, 0.3815], ["La", "2i", 0.2583, 0.4741, 0.8801], ["La", "2i", 0.4622, 0.9958, 0.2522], ["Sb", "1a", 0, 0, 0], ["Sb", "1b", 0, 0, 0.5], ["O", "2i", 0.0738, 0.6861, 0.602], ["O", "2i", 0.0756, 0.6904, 0.0525], ["O", "2i", 0.0799, 0.9506, 0.263], ["O", "2i", 0.2775, 0.0616, 0.5136], ["O", "2i", 0.2793, 0.0614, 0.9566], ["O", "2i", 0.4346, 0.3594, 0.1646], ["O", "2i", 0.4469, 0.3659, 0.6551]], "relaxed_in": "r²SCAN", "starting_structure": "a guess, made by putting other elements into another crystal's structure, and relaxing or resizing it with learned potentials"}, "ground_state": {"method": "r²SCAN", "program": "dft", "energy_above_hull_meV_per_atom": 16, "magnetic_order": "none"}, "notes_on_the_results": {"notes": ["At Sb2 the asymmetry is so near 1 that the quadrupole coupling and Vzz have no sign.", "By Löwdin's projections, Sb1's valence shell holds 1.01 s and 1.77 p electrons, of which the p orbital along the axis of Vzz holds 0.58 electrons, and the two across it 0.59 each on average; Sb2's valence shell holds 1.01 s and 1.77 p electrons, of which the p orbital along the axis of Vzz holds 0.59 electrons, and the two across it 0.59 each on average. These counts move charge from anions to cations, so they compare only between sites with like neighbours, and to about 0.03 electron. In our tests an imbalance of under 0.2 electron followed the gradient poorly. In a few test crystals an s electron was worth about −19 mm/s of shift, and a p electron +1.", "The remaining notes are on the crystal's structure and ground state.", "The crystal lies 16 meV per atom above another structure of this formula, one from the Materials Project in space group Cmcm."]}, "run_times": {"this_property": ["r²SCAN single point with electric field gradients (22 atoms, 120 k-points): 14 s on 16 vCPUs (AMD EPYC).", "r²SCAN single point (22 atoms, 120 k-points): 24 s on 16 vCPUs (AMD EPYC).", "Together these used 10 vCPU-minutes."]}}